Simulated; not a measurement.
{"about": "The threshold displacement energy is the least kinetic energy that one atom of a crystal has to be given for a defect to be left behind. It decides which ions and electrons damage the crystal in plasma etching, ion implantation and electron microscopy, and it depends strongly on the direction of the kick.", "case": "Sb, bonded to 6 Te, in Sb2Te3 (tetradymite structure), kicked in one direction (about 3° off [0 0 0 1], 53° from pointing at a bonded neighbour)", "series": ["Displacing Sb, bonded to 6 Te, in Sb2Te3 (tetradymite structure), as the kick's direction (indexed in hexagonal axes) changes", "Displacing an atom A, bonded to 6 X, in crystals A2X3 of the tetradymite structure, with the kick's direction fixed (about 3° off [0 0 0 1], 53° from pointing at a bonded neighbour), as the crystal changes"], "method": "Born–Oppenheimer molecular dynamics in r²SCAN, in VASP (plane waves to 300 eV, the PAW files Sb, Te, one mean-value k-point, no spin, and Gaussian smearing of 0.1 eV), in a cell of 140 atoms at the lattice constants of r²SCAN+rVV10. One atom of the relaxed crystal is given the kick, and our own velocity Verlet integrator moves the atoms on VASP's forces. Friction on the half of the atoms that lie farthest from the kick stands in for the rest of the crystal. A trajectory ends once every atom is back on a site of its own element, though not necessarily its first one, or once the damage has stopped changing. What is left is then relaxed, and counts as damage if an atom is still out of place and the cell lies over 0.5 eV above the perfect one. The kick is raised in strides of 20%, or more while no atom gets far, and the first stride that leaves damage is halved. Where an atom first went over 1.8 bonds and came back, at under two thirds of the threshold, the kicks 9.5% on either side are tried too. This is the bulk crystal, in which the next layer stops an atom that would leave a monolayer.", "limits": "The nuclei are classical and start at rest, with no thermal or zero-point motion, which would blur the threshold. The electrons stay in their lowest state without spin, so excited states and doping play no part. The cell as a whole is neutral, though a vacancy and an interstitial in it can take opposite charges. Damage counts as lasting if it's still there at the end, however small the barrier to its healing, so much of it may not survive at room temperature. A stronger kick doesn't always leave more damage, and a narrow window of damage can be missed between the kicks that were tried, or below them.", "tests_of_the_method": "The cell's size, the friction and the rules for ending a trajectory were tested without DFT, on 180 thresholds in eight classical models of Si, diamond, SiC, GaN, CdTe, quartz and MgO, against longer runs in cells of about 4,000 atoms with no friction, and with the damage relaxed in both. Of the thresholds for any damage, 60% were the same and 86% within 20%, but 8% differed by over a factor of 1.5, and those for a vacancy and an interstitial did about as well. In the same models a search in steps of 9.5% found a lower window of damage in a tenth of the cases, a median 30% lower. The PAW files' errors at short range are from two free atoms' energy in r²SCAN, in VASP at 400 eV, less that with all electrons, in PySCF. Of 24 relaxed vacancy–interstitial pairs that were drawn at random (in Al2O3, AlN, GaAs, Ge, MgO, Si3N4, SiC, SiGe, SiO2), and run for 0.5 ps at about 250 K, 24 lasted. ", "lab_check": "In crystals of this sort these thresholds haven't been checked against measurements. In oxides, the same method's least thresholds for O came out 60% and 72% under two measured ones.", "crystal_in_r²SCAN": {"name": "Sb2Te3 (tetradymite structure)", "axes_in_which_directions_are_indexed_Å": {"a": [4.286, 0.0, 0.0], "b": [-2.143, 3.712, 0.0], "c": [0.0, 0.0, 31.085]}, "volume_per_atom_Å³": 32.96, "masses_Da": {"Sb": 121.76, "Te": 127.6}, "shortest_distance_between_the_supercell's_images_Å": 17.2, "the_struck_atom's_bonds_Å": {"Te": [3.0, 3.0, 3.01, 3.17, 3.17, 3.18]}, "note": "The cell, and so its axes and volume, are r²SCAN+rVV10's.", "the_struck_atom's_Bader_charge": 0.59, "mean_Bader_charges": {"Sb": 0.59, "Te": -0.39}}, "direction": {"name": "about 3° off [0 0 0 1], 53° from pointing at a bonded neighbour", "unit_vector": [-0.051, 0.008, 0.999], "atoms_near_its_line": [{"element": "Te", "ahead_Å": 1.58, "aside_Å": 2.56}, {"element": "Te", "ahead_Å": 1.71, "aside_Å": 2.46}, {"element": "Te", "ahead_Å": 1.8, "aside_Å": 2.4}, {"element": "Te", "ahead_Å": 4.59, "aside_Å": 2.67}, {"element": "Te", "ahead_Å": 4.68, "aside_Å": 2.53}, {"element": "Te", "ahead_Å": 4.81, "aside_Å": 2.24}]}, "threshold_displacement_energy_in_r²SCAN": {"for_any_lasting_damage": {"eV": 4.19, "between_eV": [4.0, 4.38]}, "for_a_vacancy_and_an_interstitial": {"eV": 4.19, "between_eV": [4.0, 4.38]}, "about": "Each is the middle of the two kicks that it lies between. The second needs an empty site: one that is left over when as many sites as possible are each given an atom of their own, within 0.8 of their shortest bond, or 0.65 for an atom of another element that has a nearer site. The second is usually sought up to three times the first, or 153 eV. The first also counts switched bonds and swapped atoms, if they cost over 0.5 eV. Either counts damage among any of the crystal's elements, and not only the struck one."}, "kicks_tried_in_r²SCAN": [{"kick_eV": 4.0, "outcome": "no damage: the crystal healed", "farthest_move_of_the_struck_atom_Å": 1.68, "most_kinetic_energy_of_another_atom_eV": 0.7, "fs": 345, "steps": 52, "drift_in_energy_as_percent_of_the_kick": 1.1}, {"kick_eV": 4.38, "outcome": "damage (empty sites: 1 Sb; atoms between sites or sharing one: 1 Sb)", "farthest_move_of_the_struck_atom_Å": 3.25, "most_kinetic_energy_of_another_atom_eV": 0.7, "stored_energy_eV": 1.1, "fs": 810, "steps": 114, "drift_in_energy_as_percent_of_the_kick": 0.6}, {"kick_eV": 4.8, "outcome": "damage (empty sites: 1 Sb; atoms between sites or sharing one: 1 Sb)", "farthest_move_of_the_struck_atom_Å": 3.36, "most_kinetic_energy_of_another_atom_eV": 0.7, "stored_energy_eV": 1.1, "fs": 791, "steps": 112, "drift_in_energy_as_percent_of_the_kick": -1.0}, {"kick_eV": 5.76, "outcome": "damage (empty sites: 1 Sb; atoms between sites or sharing one: 1 Sb)", "farthest_move_of_the_struck_atom_Å": 3.68, "most_kinetic_energy_of_another_atom_eV": 0.7, "stored_energy_eV": 1.1, "fs": 812, "steps": 118, "drift_in_energy_as_percent_of_the_kick": 1.3}, {"kick_eV": 6.91, "outcome": "damage (empty sites: 1 Sb; atoms between sites or sharing one: 1 Sb)", "farthest_move_of_the_struck_atom_Å": 3.97, "most_kinetic_energy_of_another_atom_eV": 0.7, "stored_energy_eV": 1.1, "fs": 1380, "steps": 198, "drift_in_energy_as_percent_of_the_kick": 0.1}], "course_of_the_weakest_damaging_kick_in_r²SCAN": {"kick_eV": 4.38, "columns": ["fs", "the struck atom's distance from its site, Å", "its kinetic energy, eV", "the cell's potential energy, eV"], "rows": [[8.04, 0.21, 4.29, 0.09], [11.76, 0.31, 4.18, 0.2], [16.13, 0.42, 4.01, 0.37], [25.19, 0.64, 3.49, 0.84], [35.01, 0.86, 2.77, 1.4], [52.52, 1.18, 1.6, 1.95], [82.1, 1.54, 0.54, 1.9], [119.6, 1.8, 0.18, 2.6], [172.1, 2.07, 0.22, 3.58], [254.6, 2.65, 0.36, 2.3], [382.1, 3.2, 0.02, 2.6], [577.1, 3.01, 0.04, 2.89]], "highest_potential_energy": {"eV": 3.58, "as_percent_of_the_kick": 82, "fs": 172.1, "the_struck_atom's_distance_from_its_site_Å": 2.07}, "most_kinetic_energy_of_another_atom": {"element": "Te", "eV": 0.72, "fs": 89.6}, "closest_approaches_Å": {"Sb–Sb": 3.47, "Sb–Te": 2.58, "Te–Te": 2.94}, "error_of_the_PAW_files_for_two_free_atoms_that_close_as_percent_of_the_kick": "No two atoms came within the range that was tested."}, "what_it_leaves_in_r²SCAN": {"kick_eV": 4.38, "the_struck_atom_ends": "between sites, 2.6 Å from its start", "empty_sites": [{"element": "Sb", "from_the_struck_atom's_site_Å": 0.0}], "atoms_out_of_place": 1, "those_atoms": [{"atom": "the struck Sb (number 0)", "moved_Å": 2.59, "nearest_site": "Sb", "from_that_site_Å": 2.59, "from_the_nearest_empty_site_or_its_periodic_image_Å": 2.59, "neighbours_Å": [["Te", 2.88], ["Te", 2.88], ["Te", 2.9], ["Te", 3.28], ["Te", 3.3], ["Te", 3.32]]}], "atoms_that_took_a_like_atom's_site": 0, "stored_energy_eV": 1.1, "stored_as_percent_of_the_kick": 25}, "energies_by_method": {"about": "Single points in VASP, without spin, on the r²SCAN structures from the kick of 4.38 eV, each less the perfect cell's energy in the same method. They show how far the methods agree on the energies behind the threshold, and aren't thresholds themselves.", "potential_energy_of_its_highest_frame": {"r²SCAN": {"eV": 3.58}, "PBEsol": {"eV": 3.1, "percent_over_r²SCAN": -13.4}, "RPBE": {"eV": 3.34, "percent_over_r²SCAN": -6.8}, "HSE06": {"eV": 3.5, "percent_over_r²SCAN": -2.3}, "with_other_settings": {"r²SCAN on four k-points": {"eV": 3.54, "percent_over_r²SCAN": -1.3}}, "the_methods_agree_on_its_sign": true}, "energy_stored_in_the_relaxed_damage": {"r²SCAN": {"eV": 1.1}, "PBEsol": {"eV": 0.98, "percent_over_r²SCAN": -10.5}, "RPBE": {"eV": 1.12, "percent_over_r²SCAN": 2.5}, "HSE06": {"eV": 0.96, "percent_over_r²SCAN": -12.9}, "with_other_settings": {"r²SCAN on four k-points": {"eV": 1.09, "percent_over_r²SCAN": -0.6}}, "the_methods_agree_on_its_sign": true}, "spin": "In r²SCAN, a start from parallel moments on the atoms around the damage finds no lower state with spin."}, "projectiles_from_r²SCAN's_threshold_for_any_damage": {"about": "The least energy with which each could hand a free atom of this element 4.19 eV, in one head-on collision. These aren't a real ion's thresholds: it loses energy on its way in and pushes on several atoms at once, but in a compound can hand on more by way of another element's atom.", "ions_eV": {"H": 129.0, "He": 34.0, "B": 14.0, "F": 8.97, "Ar": 5.63, "As": 4.44, "Xe": 4.2}, "electron_keV": 195.0}, "doubts": ["Some of these results are doubtful; see the notes after them."], "structures": {"about": "Lengths are in Å, positions are Cartesian, and atoms are counted from 0.", "primitive_cell": {"symbols": ["Sb", "Sb", "Te", "Te", "Te"], "cell": [[2.1429, 1.2372, 10.3616], [-2.1429, 1.2372, 10.3616], [0.0, -2.4744, 10.3616]], "positions": [[0.0, 0.0, 12.3389], [0.0, 0.0, 18.7458], [0.0, 0.0, 0.0], [0.0, 0.0, 6.6796], [0.0, 0.0, 24.4051]]}, "struck_atom_of_the_primitive_cell": 0, "supercell_in_primitive_vectors": [[-4, 1, 2], [0, 3, -4], [0, -4, 3]], "struck_atom_of_the_supercell": {"number": 0, "starts_at": [-2.148, -13.607, -8.38]}, "supercell_after_the_kick_of_4.38_eV": {"symbols": ["Sb", "Sb", "Te", "Te", "Te", "Sb", "Sb", "Te", "Te", "Te", "Sb", "Sb", "Te", "Te", "Te", "Sb", "Sb", "Te", "Te", "Te", "Sb", "Sb", "Te", "Te", "Te", "Sb", "Sb", "Te", "Te", "Te", "Sb", "Sb", "Te", "Te", "Te", "Sb", "Sb", "Te", "Te", "Te", "Sb", "Sb", "Te", "Te", "Te", "Sb", "Sb", "Te", "Te", "Te", "Sb", "Sb", "Te", "Te", "Te", "Sb", "Sb", "Te", "Te", "Te", "Sb", "Sb", "Te", "Te", "Te", "Sb", "Sb", "Te", "Te", "Te", "Sb", "Sb", "Te", "Te", "Te", "Sb", "Sb", "Te", "Te", "Te", "Sb", "Sb", "Te", "Te", "Te", "Sb", "Sb", "Te", "Te", "Te", "Sb", "Sb", "Te", "Te", "Te", "Sb", "Sb", "Te", "Te", "Te", "Sb", "Sb", "Te", "Te", "Te", "Sb", "Sb", "Te", "Te", "Te", "Sb", "Sb", "Te", "Te", "Te", "Sb", "Sb", "Te", "Te", "Te", "Sb", "Sb", "Te", "Te", "Te", "Sb", "Sb", "Te", "Te", "Te", "Sb", "Sb", "Te", "Te", "Te", "Sb", "Sb", "Te", "Te", "Te"], "cell": [[-10.7144, -8.6604, -10.3616], [-6.4286, 13.6091, -10.3616], [8.5715, -12.3719, -10.3616]], "positions": [[-2.17, -13.6, -5.79], [-2.13, -13.61, -1.85], [-2.16, -13.61, -20.7], [-2.14, -13.6, -14.07], [-2.13, -13.6, 3.69], [-4.35, -9.91, -8.49], [-4.28, -9.84, -1.93], [-4.28, -9.9, -20.72], [-4.3, -9.92, -14.04], [-4.28, -9.89, 3.69], [-6.44, -6.17, -8.38], [-6.43, -6.17, -2.0], [-6.42, -6.21, -20.73], [-6.43, -6.18, -14.04], [-6.45, -6.18, 3.65], [-6.43, -8.66, 2.0], [-6.42, -8.68, 8.35], [-6.45, -8.64, -10.38], [-6.43, -8.66, -3.69], [-6.45, -8.67, 14.01], [-8.56, -2.47, -8.37], [-8.57, -2.48, -2.01], [-8.56, -2.43, -20.75], [-8.56, -2.48, -13.97], [-8.35, -2.6, 3.68], [-8.6, -4.99, 1.88], [-8.53, -4.99, 8.44], [-8.58, -4.94, -10.35], [-8.59, -4.94, -3.68], [-8.56, -4.95, 14.05], [-10.73, 1.25, -8.38], [-10.73, 1.22, -1.99], [-10.69, 1.21, -20.72], [-10.71, 1.24, -13.98], [-10.74, 1.52, 3.7], [-2.13, -6.2, -8.35], [-2.14, -6.16, -1.96], [-2.15, -6.17, -20.72], [-2.14, -6.2, -14.06], [-2.15, -6.16, 3.7], [-2.15, -8.63, 1.99], [-2.15, -8.69, 8.37], [-2.15, -8.66, -10.38], [-2.15, -8.6, -3.63], [-2.14, -8.69, 14.03], [-4.26, -2.48, -8.37], [-4.28, -2.47, -1.99], [-4.29, -2.47, -20.75], [-4.25, -2.51, -13.99], [-4.29, -2.44, 3.65], [-4.29, -4.9, 1.99], [-4.27, -4.96, 8.39], [-4.28, -4.96, -10.36], [-4.29, -4.94, -3.69], [-4.26, -4.96, 14.05], [-6.42, 1.25, -8.35], [-6.53, 1.18, -1.88], [-6.48, 1.21, -20.73], [-6.42, 1.26, -13.97], [-6.45, 1.23, 3.65], [-6.43, -1.18, 1.89], [-6.38, -1.26, 8.43], [-6.41, -1.24, -10.34], [-6.43, -1.23, -3.67], [-6.41, -1.24, 14.05], [-8.56, 2.47, 1.86], [-8.57, 2.53, 8.44], [-8.57, 2.5, -10.33], [-8.58, 2.46, -3.67], [-8.56, 2.49, 14.04], [2.16, -8.65, 1.97], [2.13, -8.7, 8.34], [2.14, -8.66, -10.34], [2.13, -8.65, -3.67], [2.14, -8.67, 14.08], [0.02, -2.49, -8.4], [0.0, -2.44, -2.04], [-0.01, -2.44, -20.7], [0.0, -2.5, -14.06], [0.0, -2.45, 3.69], [-0.02, -4.91, 2.01], [-0.01, -4.97, 8.4], [0.03, -4.98, -10.34], [0.0, -4.94, -3.69], [0.01, -4.94, 14.03], [-2.14, 1.24, -8.38], [-2.17, 1.27, -2.02], [-2.13, 1.26, -20.73], [-2.15, 1.23, -14.05], [-2.14, 1.24, 3.68], [-2.15, -1.22, 1.96], [-2.11, -1.25, 8.31], [-2.13, -1.25, -10.36], [-2.16, -1.23, -3.71], [-2.14, -1.25, 14.04], [-4.3, 2.48, 2.02], [-4.28, 2.47, 8.38], [-4.28, 2.48, -10.37], [-4.3, 2.47, -3.68], [-4.25, 2.49, 13.99], [-6.44, 6.19, 2.0], [-6.41, 6.2, 8.38], [-6.43, 6.21, -10.36], [-6.45, 6.18, -3.7], [-6.43, 6.2, 14.02], [6.46, -8.7, 1.87], [6.4, -8.69, 8.44], [6.42, -8.66, -10.37], [6.45, -8.66, -3.67], [6.43, -8.66, 14.05], [4.25, -4.9, 1.9], [4.24, -4.97, 8.43], [4.28, -4.96, -10.35], [4.29, -4.94, -3.67], [4.28, -4.94, 14.04], [2.11, -1.2, 1.96], [2.12, -1.25, 8.31], [2.14, -1.25, -10.37], [2.15, -1.22, -3.68], [2.14, -1.25, 14.04], [-0.01, 2.47, 1.96], [0.01, 2.57, 8.49], [0.01, 2.45, -10.38], [-0.01, 2.5, -3.68], [0.0, 2.47, 14.0], [0.01, -0.02, 12.35], [-0.01, -0.02, 18.71], [-0.01, 0.01, 0.0], [0.0, 0.0, 6.67], [0.0, 0.01, 24.4], [-2.15, 6.18, 2.02], [-2.13, 6.17, 8.36], [-2.13, 6.18, -10.39], [-2.19, 6.17, -3.64], [-2.39, 6.03, 14.07], [-4.28, 9.9, 1.94], [-4.2, 9.84, 8.49], [-4.31, 9.91, -10.36], [-4.29, 9.87, -3.69], [-4.29, 9.9, 14.0]]}}, "notes_on_the_results": {"doubts": ["At 4.38 eV an atom ends 0.86 bonds from its own site, close to where that site would count as empty or not, so the threshold for a vacancy may rest on our choice of that limit."]}, "run_times": ["r²SCAN+rVV10 relaxation of the crystal's own cell in VASP (5 atoms): 5,179 s on 16 vCPUs (AMD EPYC).", "r²SCAN relaxation in VASP (140 atoms): 598 s on 32 vCPUs (AMD EPYC).", "a leg of a r²SCAN trajectory in VASP, 10 runs (140 atoms): 602 to 3,694 s each on 32 vCPUs (AMD EPYC, Intel Xeon).", "r²SCAN relaxation after a trajectory, in VASP, 4 runs (140 atoms): 538 to 662 s each on 32 vCPUs (AMD EPYC, Intel Xeon).", "single points in VASP (r²SCAN, PBEsol, RPBE), 3 runs (140 atoms): 188 to 243 s each on 32 vCPUs (AMD EPYC, Intel Xeon).", "single point in VASP (r²SCAN), 4 runs (140 atoms): 422 to 800 s each on 32 vCPUs (AMD EPYC, Intel Xeon).", "single points in VASP (r²SCAN, HSE06), 3 runs (140 atoms): 3,414 to 4,995 s each on 32 vCPUs (AMD EPYC, Intel Xeon).", "r²SCAN single point in VASP, with Bader's charges by critic2 (140 atoms): 302 s on 32 vCPUs (Intel Xeon)."]}